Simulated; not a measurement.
{"fragment": "H", "formula": "H", "covered_by": "(Cp)*, 2 in the cell, or 1.3 a nm²", "abbreviations": {"Cp": "cyclopentadienyl, C5H5"}, "face": "Rh(111)", "about": "Part of a network of reactions for the thermal atomic layer deposition of Rh on itself. The slab was cut from the crystal at rev-vdW-DF2's lattice (a = 3.811 Å), and is 6.6 Å thick, with its lowest 50% of atoms held. In rev-vdW-DF2's tests of this slab with Cl, CO and an adatom, a finer k-mesh than the energies' moved an energy of adsorption by up to 0.01 eV (0.6%), a wider cell (where the site was the same) by 0.04 eV (2.1%), and more held layers by 0.06 eV (3.0%), where the percentages are of those energies' mean size. The clean slab has no moment in rev-vdW-DF2, but r²SCAN+rVV10 has a magnetic state that is 3 meV an atom lower, which isn't used.", "method": "Plane-wave PAW DFT in our DFT code. rev-vdW-DF2 made the structures and vibrations, from starts that learned potentials proposed, and r²SCAN+rVV10, optB88-vdW and RPBE are single points on those structures. optB88-vdW is close kin to rev-vdW-DF2, so their agreement shows little. RPBE has no dispersion, so it binds large fragments too weakly, to the slab and to each other. A star marks what is adsorbed. Energies are electronic, with no zero-point energy unless they say so. PET-MAD ran with D3 dispersion. The slab is Rh100, with its lowest 50 atoms held, in a cell of 1.57 nm² by 22.5 Å, with a dipole correction. Its k-mesh is 2×2 shifted for structures and 3×3 for energies, which are extrapolated from a Gaussian smearing of 0.2 eV. Each energy had a search for lower electronic states. rev-vdW-DF2's also tested for a magnet, and the other methods have spin only where it found one. In a bond or a structure the slab's atoms are marked (s) and the layer's (l), and z is from the slab's highest atom under the layer alone. Atoms count as bonded within 1.22 times the sum of their covalent radii plus 0.1 Å, and hollows of different stacking aren't told apart. Wavenumbers are with the slab held still, so by the reduced mass the stretch of a bond to one of its atoms is too low, by up to about half where that atom is much the lighter. The layer is held still too, so the stretch of a heavy atom's bond to one of its light atoms can be several times too low. The layer's copies are spectators, and whatever the equation names is added to them. Every structure has that same count, which stay whole on the slab but are arranged anew, and its energy is taken against the layer alone, as its own search arranged it, which needn't be the lowest way. What is added can squeeze the spectators into the rest of a small cell, which can cost more than on a wide face at this coverage. Only a metal atom that is added, bare or in a complex, may bond to spectators, and not if one of its ligands is their like. Any other bond to one counts as another species, and so as another step. Whether such a layer would form, or last at a process's temperature, isn't tested here.", "the_layer_alone_in_rev-vdW-DF2": {"copies_by_their_bonds": {"C to 1 Rh (×5)": 2}}, "known_errors": ["Against 9 binding energies of H, O and small molecules on Ru, Rh and Ir, derived from measurements, the mean absolute error was 0.33 eV (29% of the mean size) in rev-vdW-DF2, 0.49 (43%) in r²SCAN+rVV10, 0.33 (29%) in optB88-vdW and 0.29 (25%) in RPBE. In rev-vdW-DF2, all of them were too strong. RPBE's error is mostly that of NH₃ and two alkanes, which it binds too weakly or not at all. In rev-vdW-DF2, 7 differences between them of over 0.2 eV (0.61 on average) were 25% off, and 100% had the right sign. So rev-vdW-DF2 missed our pass mark (0.2 eV and 25%, with differences under 50% off and 85% right in sign). Trends between faces are barely tested. No measured case had a halogen, a precursor or a large ligand, or was on Mo or a compound.", "That check is of clean faces. Among spectators only two values were checked, water's binding among O on Ru and CO's barrier to burning among O on Rh (with 0.44 of a layer, against the measured 0.5), and the mean absolute error was 0.18 eV (20% of the mean size) in rev-vdW-DF2, 0.33 (37%) in r²SCAN+rVV10, 0.18 (21%) in optB88-vdW and 0.27 (30%) in RPBE. These are too few for a pass.", "A lower arrangement may exist. A fragment that is no step's reactant has seldom had such a start.", "Of 161 random states and tops on covered faces, a search twice as long from another seed found one lower by over 0.1 eV for 29 (18%), by 1.12 eV at most, and only a higher one for 25. It found one for 1 of the 2 that had none.", "In 14 random cases with no spin in the narrower cells, VASP's r²SCAN+rVV10 gave the saddles' heights over their two ends within 0.008 eV of this program's on average (1.0% of their mean size), and 0.04 eV at worst."], "search": "The learned potential PET-MAD relaxed 56 starts, and then 32 changes to the lowest. Another learned potential relaxed the lowest again. DFT relaxed 4 of the proposed structures.", "reaction": "0.5 H2(g) → H*", "its_energy_eV": {"covered": {"rev-vdW-DF2": -0.52, "r²SCAN+rVV10": -0.64, "optB88-vdW": -0.46, "RPBE": -0.37, "range": "0.27 eV, 54% of their mean size (0.18 eV without RPBE)", "signs": "agree"}, "clean": {"rev-vdW-DF2": -0.52, "r²SCAN+rVV10": -0.64, "optB88-vdW": -0.46, "RPBE": -0.37}}, "rise_from_the_clean_face_eV": {"rev-vdW-DF2": 0.0, "r²SCAN+rVV10": 0.0, "optB88-vdW": 0.0, "RPBE": 0.0, "range": "0.00 eV, of values near zero (0.00 eV without RPBE)", "signs": "too near zero to tell"}, "in_rev-vdW-DF2": {"bonded": "H to 3 Rh", "bonded_on_the_clean_face": "H to 3 Rh", "bonds_to_the_slab_Å": {"H1–Rh(s)": [1.85, 1.86, 1.86]}, "bader_charge_e": -0.18, "work_function_eV": {"the_layer_alone": 4.38, "with_it": 4.38}, "wavenumbers_cm-1": "717 753 1091", "to_the_nearest_spectators_Å": ["H1–H(l) 4.09", "H1–H(l) 4.65"], "structure_Å": "H1 0.00 0.00 0.83; Rh(s) -0.01 -1.58 -0.14; Rh(s) -1.38 0.79 -0.15; Rh(s) 1.36 0.79 -0.14; H(l) -1.37 -3.49 2.48; H(l) 4.27 -0.92 2.44"}, "notes": ["Some of the clean face's values are from a cell of another width."], "run_times": ["a search for a fragment's layers with the learned potential PET-MAD (160 atoms): 1,438 s on 16 vCPUs (AMD EPYC).", "anneals by molecular dynamics, and relaxations with a learned potential, and not DFT (120 atoms): 133 s on one shared H100.", "relaxations with a learned potential, and not DFT, 2 runs (120 to 121 atoms): 1 s each on one shared H100.", "rev-vdW-DF2 relaxation of a slab in our DFT code, 8 runs (120 to 121 atoms): 122 to 487 s each on 16 vCPUs (AMD EPYC, Intel Xeon).", "rev-vdW-DF2 single point on a slab in our DFT code, with a search for lower electronic states, 4 runs (120 to 121 atoms): 63 to 3,073 s each on 16 vCPUs (AMD EPYC, Intel Xeon).", "a search for a fragment's poses with the learned potential PET-MAD (101 atoms): 57 s on 16 vCPUs (AMD EPYC).", "a search for a fragment's poses among spectators with the learned potential PET-MAD (121 atoms): 313 s on 16 vCPUs (Intel Xeon).", "r²SCAN+rVV10 single point on a slab in our DFT code, with a search for lower electronic states, 2 runs (120 to 121 atoms): 460 to 813 s each on 16 vCPUs (Intel Xeon).", "optB88-vdW single point on a slab in our DFT code, with a search for lower electronic states, 2 runs (120 to 121 atoms): 145 to 156 s each on 16 vCPUs (AMD EPYC, Intel Xeon).", "RPBE single point on a slab in our DFT code, with a search for lower electronic states, 2 runs (120 to 121 atoms): 132 to 152 s each on 16 vCPUs (AMD EPYC, Intel Xeon).", "rev-vdW-DF2 force constants of an adsorbate by finite differences in our DFT code (121 atoms): 218 s on 16 vCPUs (AMD EPYC)."]}